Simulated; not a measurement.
{"formula": "CoMnSe2", "space_group": "P-4m2", "property": "lattice thermal conductivity", "of": {"temperature_K": 300}, "method": {"name": "the phonons' Boltzmann equation with three-phonon, four-phonon and isotope scattering but none by electrons or spins, and wave-like tunnelling between branches, on forces from r²SCAN+rVV10", "program": "The DFT code, phono3py 4.13 and FourPhonon 1.3, with our own scripts for the force constants", "known_error": "In our test on six metals, against the lattice's part in published calculations that have the electrons' scattering, three came within 15% and three were about 2 to 4 times too high, and four carbides and nitrides that we checked for their high values were 4 to 9 times too high."}, "notes": ["The crystal is taken as perfectly ordered, and any mixing of its elements on one kind of site, as in a solid solution, would usually lower the conductivity, and greatly if their masses differ widely.", "The conductivity is a mean over directions, for the perfect lattice as it is at 0 K, whether or not that survives to this temperature.", "The force constants were fitted to the forces in 128 randomly displaced supercells, without the long-range forces of Born charges, which need a gap.", "Across weak bonds the value is the least sure: in three layered crystals, other random supercells moved it by 11 to 24%, and the ratio of the best direction to the worst by up to 37%.", "The forces are those of the ferrimagnetic state that was calculated, at 0 K. Heat that the spins carry is left out, and so is their scattering of phonons. That scattering would lower the lattice's part, above all where the spins are disordered.", "The strongest bonds set the cubic forces' share, which says little of a loosely held atom.", "The carriers' medians are weighted by the heat that each mode carries, and that of the free path needn't be the product of the other two. These medians follow whichever modes still carry the heat, so more scattering can raise them.", "The carriers' speed along a direction is only its part that way, and the figures that name no direction are of the mean.", "Branches are counted from the lowest at each wavevector.", "The phonons' mesh has 3,757 wavevectors, and a listed mode's share of the heat is that of all its equivalent wavevectors together. The modes nearest Γ also stand for the longer waves that the mesh misses, so their shares, and those of the lowest frequencies, depend on the mesh. The four-phonon rates are sampled at random, so the lifetime and share of a mode that is scattered mostly that way can be far off.", "Tunnelling between branches is in the conductivity, and is left out of the shares of the heat and of the medians.", "The grains' walls are taken to scatter every phonon. The values by axis within one grain include tunnelling.", "The heat capacity and the diffusivity too are the vibrations' alone.", "The supercells' electrons are smeared by 0.2 eV, which weakens any anomaly that comes from the Fermi surface.", "Wavevectors q are in the reciprocal axes of the conventional cell.", "The remaining notes are on the crystal's structure and ground state.", "Without a U, r²SCAN+rVV10 can turn an insulating sulfide or selenide with moments into a metal, as r²SCAN did GaV₄S₈ in our tests, though most such metals had no gap in HSE06 either.", "r²SCAN+rVV10 can give a metal moments that are too large, or that the real one lacks, and can choose the wrong order.", "r²SCAN puts the magnetic metals Cr, Fe and Co too low in energy beside many of their compounds, so this crystal's energy above the hull may be too high."], "caution": "The crystal's structure or ground state is in some doubt; see the notes after the results.", "values": {"conductivity_W_per_m_K": 3.9, "conductivity_by_axis_W_per_m_K": {"a": 5.3, "b": 5.3, "c": 1.2}, "isotopically_pure_conductivity_W_per_m_K": 4.0, "conductivity_in_100_nm_grains_W_per_m_K": 2.8, "conductivity_by_axis_within_one_100_nm_grain_W_per_m_K": {"a": 3.8, "b": 3.8, "c": 0.71}, "frequency_below_which_heat_is_carried_in_100_nm_grains_cm-1": {"50%": 50, "90%": 115}, "percent_of_heat_by_the_lowest_three_branches_in_100_nm_grains": 83, "lattice_thermal_diffusivity_mm2_per_s": 2.2, "isochoric_heat_capacity_MJ_per_m3_K": 1.79, "heat_carriers": {"median_free_path_nm": 27, "median_speed_km_per_s": 1.7, "median_lifetime_ps": 15, "percent_of_heat_capacity_that_carries_half_the_heat": 2.2}, "heat_carriers_along_the_best_direction": {"median_speed_km_per_s": 1.5, "median_lifetime_ps": 13, "percent_of_heat_capacity_that_carries_half_the_heat": 1.5}, "heat_carriers_along_the_worst_direction": {"median_speed_km_per_s": 0.99, "median_lifetime_ps": 26, "percent_of_heat_capacity_that_carries_half_the_heat": 0.36}, "frequency_below_which_heat_is_carried_cm-1": {"50%": 42, "90%": 104}, "percent_of_heat_by_frequency_cm-1": {"0 to 20": 18, "20 to 40": 29, "40 to 60": 24, "60 to 80": 11, "80 to 100": 7, "100 to 120": 5, "120 to 140": 3, "over 140": 4}, "percent_of_heat_by_branch": {"1": 18, "2": 28, "3": 42, "4": 5, "5": 4, "6": 0, "7 to 12": 3}, "modes_that_carry_the_most_heat": [{"branch": 3, "at": "q = (1/17, 0, 0)", "equivalent_wavevectors": 4, "frequency_cm-1": 16, "speed_km_per_s": 3.3, "lifetime_ps": 120, "percent_of_heat": 3.3}, {"branch": 2, "at": "q = (1/17, 0, 0)", "equivalent_wavevectors": 4, "frequency_cm-1": 11, "speed_km_per_s": 2.2, "lifetime_ps": 190, "percent_of_heat": 2.4}, {"branch": 3, "at": "q = (2/17, 1/17, 1/13)", "equivalent_wavevectors": 16, "frequency_cm-1": 38, "speed_km_per_s": 3.2, "lifetime_ps": 30, "percent_of_heat": 1.9}, {"branch": 3, "at": "q = (1/17, 0, 1/13)", "equivalent_wavevectors": 8, "frequency_cm-1": 20, "speed_km_per_s": 3.0, "lifetime_ps": 48, "percent_of_heat": 1.8}, {"branch": 3, "at": "q = (1/17, 1/17, 1/13)", "equivalent_wavevectors": 8, "frequency_cm-1": 26, "speed_km_per_s": 3.3, "lifetime_ps": 44, "percent_of_heat": 1.8}, {"branch": 3, "at": "q = (1/17, 1/17, 0)", "equivalent_wavevectors": 4, "frequency_cm-1": 24, "speed_km_per_s": 3.5, "lifetime_ps": 63, "percent_of_heat": 1.6}, {"branch": 2, "at": "q = (1/17, 0, 1/13)", "equivalent_wavevectors": 8, "frequency_cm-1": 13, "speed_km_per_s": 2.0, "lifetime_ps": 78, "percent_of_heat": 1.4}, {"branch": 3, "at": "q = (2/17, 1/17, 0)", "equivalent_wavevectors": 8, "frequency_cm-1": 37, "speed_km_per_s": 3.3, "lifetime_ps": 36, "percent_of_heat": 1.3}], "heat_capacity_weighted_anharmonic_linewidth_percent_of_frequency": 1.8, "cubic_forces_at_classical_thermal_displacements_percent_of_harmonic": 22, "four_phonon_percent_of_heat_carrying_phonons_scattering": 18, "tunnelling_percent_of_conductivity": 1}, "structure": {"cell": {"a": 4.071, "c": 5.292}, "sites": [["Co", "1a", 0, 0, 0], ["Mn", "1b", 0.5, 0.5, 0], ["Se", "2g", 0, 0.5, 0.2631]], "relaxed_in": "r²SCAN+rVV10", "starting_structure": "a calculated one from the Alexandria database"}, "ground_state": {"method": "r²SCAN+rVV10", "program": "dft", "energy_above_hull_meV_per_atom": 111, "magnetic_order": "ferrimagnetic"}, "notes_on_the_results": {"notes": ["In r²SCAN+rVV10 the crystal has no gap, or one of under 0.1 eV. Heat that electrons carry, which is most of a good metal's, is left out, and so is their scattering of phonons. In our test, InAs, InSb and black phosphorus, whose calculated gaps are under 0.1 eV, came within 13% of their measured conductivities. Cu, TiC and θ-TaN came within 15% of the lattice's part in published calculations that have that scattering, but W was 4 times as high. Al was about 2 to 3.5 times as high as published even without it. TiN, HfN, TaC and NbC, which were checked for their high values, were 4 to 9 times as high as published lattice parts.", "The conductivity would be 32% higher without four-phonon scattering, and 5% lower in the relaxation-time approximation.", "Our own correction for the longest sound waves, which phono3py's mesh samples poorly, gives 7% of the conductivity.", "By the fitted force constants, the lowest optical mode at Γ is 106 cm⁻¹, moving the atoms mostly perpendicular to c, with 75% of its kinetic energy on Se and 16% on Mn; and the lowest mode of the waves that double the cell, at M, is 26 cm⁻¹, with 53% of its kinetic energy on Se and 47% on Mn. Under 40 cm⁻¹ the fit can be off by tens of cm⁻¹, and can hide a weak instability. A mode can be low because its atoms are heavy, so these shares needn't show which atom is held most loosely.", "A separate calculation of its harmonic spectrum, by frozen waves, found no imaginary mode at its own wavevectors.", "The remaining notes are on the crystal's structure and ground state.", "The crystal's relaxation moved far from the starting structure.", "Another structure of this formula, one from the Materials Project in space group P-3m1, lies 41 meV per atom below the crystal."]}, "run_times": {"this_property": ["Drawing of randomly displaced supercells: 1 s on 4 vCPUs (AMD EPYC).", "r²SCAN+rVV10 single point, 132 runs (spin-polarised): from 23 s (16 atoms, 48 k-points) to 2.2 min (32 atoms, 80 k-points) on 16 vCPUs, summing to 2.1 h.", "phono3py and FourPhonon, phonon Boltzmann transport with three-phonon scattering and randomly sampled four-phonon processes, after a fit of force constants to given forces (4 atoms, 3,757 three-phonon q-points): 2.4 min on 16 vCPUs (AMD EPYC).", "Together these used 35 vCPU-hours."]}}